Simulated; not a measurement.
{"series": "Rh(acac)(cod)* → Rh(cod)* + acac* (acac is acetylacetonate, C5H7O2) (cod is 1,5-cyclooctadiene, C8H12) on Rh(111)", "what_changes": "the layer that covers the face", "about": "These values are gathered from the members' own records, and the series may have further members that aren't given here. A pair of members is compared in the methods that have both. The methods disagree on it if two put it in opposite orders, each by more than any stated margin, and it's otherwise too close to tell if one is within that margin. Signs are counted likewise. A percentage is null where the mean size is within the margin. Agreement between methods doesn't show that they're right.", "quantities": [{"quantity": "the top above the free molecule, in eV", "methods_and_checks": ["Plane-wave PAW DFT. rev-vdW-DF2 made the structures and vibrations, from starts that learned potentials proposed, and r²SCAN+rVV10, optB88-vdW and RPBE are single points on those structures. optB88-vdW is close kin to rev-vdW-DF2, so their agreement shows little. RPBE has no dispersion, so it binds large fragments too weakly, to the slab and to each other. A star marks what is adsorbed. Energies are electronic, with no zero-point energy unless they say so. PET-MAD ran with D3 dispersion. A covered cell keeps its whole layer, and no barrier to getting through that is counted. Against 15 barriers of small molecules on Ru, Rh, Ir and NiAl, derived from measurements (three are those of functionals that match molecular beams, one of them RPBE), the mean absolute error was 0.41 eV (46% of the mean size) in rev-vdW-DF2, 0.50 (55%) in r²SCAN+rVV10, 0.35 (39%) in optB88-vdW and 0.16 (18%) in RPBE. On average rev-vdW-DF2 put the 7 from the gas 0.56 eV (77%) too low, the 5 splittings on the surface 0.29 eV (31%) too low and the 3 recombinations 0.28 eV (22%) too high. In rev-vdW-DF2, 29 differences between them of over 0.2 eV (0.87 on average) were 58% off, and 86% had the right sign. So rev-vdW-DF2 missed our pass mark (0.2 eV and 25%, with differences under 50% off and 85% right in sign). RPBE met it. Trends between faces are barely tested. No measured case had a halogen, a precursor or a large ligand, or was on Mo or a silicide. That check is of clean faces. Among spectators only two values were checked, water's binding among O on Ru and CO's barrier to burning among O on Rh (with 0.44 of a layer, against the measured 0.5), and the mean absolute error was 0.18 eV (20% of the mean size) in rev-vdW-DF2, 0.33 (37%) in r²SCAN+rVV10, 0.18 (21%) in optB88-vdW and 0.27 (30%) in RPBE. These are too few for a pass."], "members": [{"member": "none", "note": "The Rh–O distance is already 2.63 Å in the minimum before this saddle, which is past what counts as a bond.", "rev-vdW-DF2": -2.33, "r²SCAN+rVV10": -2.9, "optB88-vdW": -2.38, "RPBE": 0.59}, {"member": "acac*, 1 in the cell, or 0.6 a nm² (acac is acetylacetonate, C5H7O2)", "note": "The Rh–O distance is already 2.40 Å in the minimum before this saddle, which is past what counts as a bond.", "rev-vdW-DF2": -2.31, "r²SCAN+rVV10": -2.9, "optB88-vdW": -2.41, "RPBE": 0.89}, {"member": "acac*, 2 in the cell, or 1.3 a nm² (acac is acetylacetonate, C5H7O2)", "rev-vdW-DF2": -1.98, "r²SCAN+rVV10": -2.5, "optB88-vdW": -2.14, "RPBE": 1.49}, {"member": "CH3*, 4 in the cell, or 2.5 a nm²", "note": "The reactants are still whole on both sides of this saddle, so it only changes how they're bound. Its own record lists doubts. ", "rev-vdW-DF2": -2.02, "r²SCAN+rVV10": -2.38, "optB88-vdW": -2.59, "RPBE": 0.76}, {"member": "NH*, 6 in the cell, or 3.8 a nm²", "note": "The reactants are still whole on both sides of this saddle, so it only changes how they're bound. Its own record lists doubts.", "rev-vdW-DF2": -1.57, "r²SCAN+rVV10": -2.18, "optB88-vdW": -1.66, "RPBE": 1.74}, {"member": "C2H5*, 7 in the cell, or 4.5 a nm²", "note": "Its own record lists doubts.", "rev-vdW-DF2": 0.63, "r²SCAN+rVV10": -0.03, "optB88-vdW": 0.63, "RPBE": 5.44}, {"member": "H*, 8 in the cell, or 5.1 a nm²", "note": "The Rh–O distance is already 2.43 Å in the minimum before this saddle, which is past what counts as a bond. ", "rev-vdW-DF2": -2.25, "r²SCAN+rVV10": -2.87, "optB88-vdW": -2.31, "RPBE": 0.89}, {"member": "O*, 8 in the cell, or 5.1 a nm²", "rev-vdW-DF2": -1.52, "r²SCAN+rVV10": -2.3, "optB88-vdW": -1.7, "RPBE": 1.69}, {"member": "CO*, 9 in the cell, or 5.7 a nm²", "rev-vdW-DF2": -2.43, "r²SCAN+rVV10": -3.16, "optB88-vdW": -2.73, "RPBE": 1.38}, {"member": "NH*, 9 in the cell, or 5.7 a nm²", "note": "Its own record lists doubts.", "rev-vdW-DF2": -0.22, "r²SCAN+rVV10": -0.87, "optB88-vdW": -0.31, "RPBE": 3.27}, {"member": "O*, 12 in the cell, or 7.6 a nm²", "note": "Its own record lists doubts. ", "r²SCAN+rVV10": -1.25, "optB88-vdW": -0.9, "RPBE": 2.5}, {"member": "H*, 16 in the cell, or 10.2 a nm²", "note": "The reactants are still whole on both sides of this saddle, so it only changes how they're bound. Its own record lists doubts.", "rev-vdW-DF2": -1.97, "r²SCAN+rVV10": -2.58, "optB88-vdW": -2.03, "RPBE": 1.26}, {"member": "Si*, 16 in the cell, or 10.2 a nm²", "note": "On the lowest proposed path DFT couldn't converge this step's saddle, so the barrier is only an estimate, which may be too high or too low. Its own record lists doubts.", "rev-vdW-DF2": -3.38, "r²SCAN+rVV10": -3.97, "optB88-vdW": -3.51, "RPBE": -1.09}, {"member": "Al*, 18 in the cell, or 11.4 a nm²", "note": "The Rh–O distance is already 2.53 Å in the minimum before this saddle, as such a bond is stretched in the reactant too. Its own record lists doubts. ", "rev-vdW-DF2": -4.08, "r²SCAN+rVV10": -4.41, "optB88-vdW": -4.36, "RPBE": -1.83}, {"member": "Zn*, 25 in the cell, or 15.9 a nm²", "rev-vdW-DF2": -0.54, "r²SCAN+rVV10": -0.94, "optB88-vdW": -0.8, "RPBE": 1.62}, {"member": "B*, 37 in the cell, or 23.5 a nm²", "note": "The saddle's mode hardly changes the reacting Rh–O distance, so it's mainly another motion, such as a turn, a slide or an approach to the slab. Its own record lists doubts. ", "rev-vdW-DF2": -2.16, "r²SCAN+rVV10": -2.22, "optB88-vdW": -2.26, "RPBE": 0.2}]}]}